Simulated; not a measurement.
{"formula": "NaIBr", "space_group": "C2/m", "property": "electric field gradients and quadrupole couplings", "method": {"name": "r²SCAN+rVV10", "program": "dft", "known_error": "In our tests on 74 crystals, 83 quadrupole couplings of various elements lay typically 10% from the measured ones, and within 25% four times in five, though small ones can be far off."}, "notes": ["The gradients are for atoms at rest. Vzz is the tensor's principal value of largest size. A coupling is the size of eQVzz/h, for the isotope's tabulated quadrupole moment Q (Stone, IAEA, INDC(NDS)-0833, 2021).", "Spin–orbit coupling is left out, which can move the gradients at and beside I. In our tests it moved some heavy elements' by next to nothing, and Bi's in Bi₂Se₃ by over half.", "The remaining notes are on the crystal's structure and ground state.", "The gap of a halide in r²SCAN+rVV10 is typically 25 to 35% too narrow, by our tests."], "values": {"sites": {"Na": {"Vzz_1e21_V_per_m2": 0.45, "asymmetry": 0.02, "isotope": "23Na", "quadrupole_coupling_size_MHz": 1.14, "highest_NQR_line_MHz": 0.569}, "I": {"Vzz_1e21_V_per_m2": 129, "asymmetry": 0.01, "isotope": "127I", "quadrupole_coupling_size_MHz": 2143, "highest_NQR_line_MHz": 643}, "Br": {"Vzz_1e21_V_per_m2": 7.6, "asymmetry": 0.18, "Vzz_axis": "towards a neighbouring I", "isotope": "79Br", "quadrupole_coupling_size_MHz": 56.7, "highest_NQR_line_MHz": 28.5}}}, "structure": {"cell": {"a": 22.593, "b": 4.17, "c": 4.219, "beta": 96.37}, "sites": [["Na", "4i", 0.1773, 0, 0.2005], ["I", "4i", 0.4439, 0, 0.0959], ["Br", "4i", 0.3109, 0, 0.2974]], "relaxed_in": "r²SCAN+rVV10", "starting_structure": "a calculated one from the Alexandria database"}, "ground_state": {"method": "r²SCAN+rVV10", "program": "dft", "energy_above_hull_meV_per_atom": 71, "magnetic_order": "none"}, "notes_on_the_results": {"notes": ["By Löwdin's projections, Br's p orbital along the axis of Vzz holds 1.84 electrons, and the two across it 1.92 each on average. These counts move charge from anions to cations, so they compare only between sites with like neighbours, and to about 0.03 electron. In our tests an imbalance of under 0.2 electron followed the gradient poorly."]}, "run_times": {"this_property": ["r²SCAN+rVV10 single point with electric field gradients (6 atoms, 200 k-points): 19 s on 4 vCPUs (Intel Xeon).", "r²SCAN+rVV10 single point (6 atoms, 200 k-points): 25 s on 4 vCPUs (Intel Xeon).", "Together these used 2.9 vCPU-minutes."]}}